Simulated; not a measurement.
{"formula": "SrLa3Au2", "space_group": "Pmc2_1", "property": "electric field gradients and quadrupole couplings", "method": {"name": "r²SCAN", "program": "dft", "known_error": "These runs use's own PAW data, which differ from the ground state's."}, "notes": ["The gradients are for atoms at rest. Vzz is the tensor's principal value of largest size. A coupling is the size of eQVzz/h, for the isotope's tabulated quadrupole moment Q (Stone, IAEA, INDC(NDS)-0833, 2021). A site's number counts its element's sites in the structure's order.", "Spin–orbit coupling is left out, which can move the gradients at and beside Au. In our tests it moved some heavy elements' by next to nothing, and Bi's in Bi₂Se₃ by over half."], "caution": "Some of these results are doubtful; see the notes after them.", "structure": {"cell": {"a": 5.195, "b": 9.327, "c": 7.769}, "sites": [["Sr", "2a", 0, 0.0728, 0], ["La", "2a", 0, 0.3446, 0.3586], ["La", "2b", 0.5, 0.1711, 0.6575], ["La", "2b", 0.5, 0.4157, 0.0187], ["Au", "2a", 0, 0.3433, 0.7523], ["Au", "2b", 0.5, 0.1537, 0.2677]], "relaxed_in": "r²SCAN", "starting_structure": "a calculated one from the Alexandria database"}, "values": {"sites": {"Sr": {"Vzz_1e21_V_per_m2": 0.73, "asymmetry": 0.8, "isotope": "87Sr", "quadrupole_coupling_size_MHz": 5.38, "highest_NQR_line_MHz": 0.85}, "La1": {"Vzz_1e21_V_per_m2": -6.54, "asymmetry": 0.14, "isotope": "139La", "quadrupole_coupling_size_MHz": 32.6, "highest_NQR_line_MHz": 6.97}, "La2": {"Vzz_1e21_V_per_m2": -7.1, "asymmetry": 0.69, "isotope": "139La", "quadrupole_coupling_size_MHz": 35.4, "highest_NQR_line_MHz": 7.2}, "La3": {"Vzz_1e21_V_per_m2": -3.72, "asymmetry": 0.93, "isotope": "139La", "quadrupole_coupling_size_MHz": 18.5, "highest_NQR_line_MHz": 3.6}, "Au1": {"Vzz_1e21_V_per_m2": -8.29, "asymmetry": 0.7, "Vzz_axis": "along a", "isotope": "197Au", "quadrupole_coupling_size_MHz": 110, "highest_NQR_line_MHz": 59.2}, "Au2": {"Vzz_1e21_V_per_m2": -16.0, "asymmetry": 0.42, "Vzz_axis": "along a", "isotope": "197Au", "quadrupole_coupling_size_MHz": 211, "highest_NQR_line_MHz": 109}}}, "ground_state": {"method": "r²SCAN", "program": "dft", "energy_above_hull_meV_per_atom": 27, "magnetic_order": "none"}, "notes_on_the_results": {"notes": ["By Löwdin's projections in the DFT code, Au1's d orbitals hold 9.52 electrons, and dxy + dx²−y² − (dxz + dyz)/2 − dz² is +0.01, with z along the axis of Vzz; Au2's d orbitals hold 9.54 electrons, and dxy + dx²−y² − (dxz + dyz)/2 − dz² is −0.01, with z along the axis of Vzz. These counts move charge from anions to cations, so they compare only between sites with like neighbours, and to about 0.03 electron. A positive imbalance makes Vzz more positive, but uneven p orbitals, which aren't counted, often outweigh it.", "The gradient at Au1 and Au2 is less sure than the known error says. Those of linear gold(I) were 11 to 38% too small, and those of square-planar gold(III) up to 1.9 mm/s off, most of all where the measured one is near zero.", "At Sr, La1, La2 and La3, a coarser mesh of k-points may change the gradient by up to a quarter, or by 0.04 × 10²¹ V/m² where it is small.", "Where the asymmetry is near 1, Vzz's sign and axis say little."]}, "run_times": {"this_property": ["r²SCAN single point with electric field gradients (12 atoms, 480 k-points): 4.8 min on 4 vCPUs (Intel Xeon).", "r²SCAN single point with electric field gradients on a coarser k-mesh as a check (12 atoms, 240 k-points): 68 s on 4 vCPUs (Intel Xeon).", "r²SCAN single point (12 atoms, 240 k-points): 34 s on 16 vCPUs (AMD EPYC).", "Together these used 33 vCPU-minutes."]}}